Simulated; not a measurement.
{"formula": "Y2Zn16Si", "space_group": "R3m", "property": "electric field gradients and quadrupole couplings", "method": {"name": "r²SCAN", "program": "dft", "known_error": "In our tests on 74 crystals, 83 quadrupole couplings of various elements lay typically 10% from the measured ones, and within 25% four times in five, though small ones can be far off."}, "notes": ["The gradients are for atoms at rest. Vzz is the tensor's principal value of largest size. A coupling is the size of eQVzz/h, for the isotope's tabulated quadrupole moment Q (Stone, IAEA, INDC(NDS)-0833, 2021). A site's number counts its element's sites in the structure's order."], "caution": "Some of these results are doubtful; see the notes after them.", "values": {"sites": {"Y1": {"Vzz_1e21_V_per_m2": 0.27, "asymmetry": 0.0}, "Y2": {"Vzz_1e21_V_per_m2": 0.96, "asymmetry": 0.0}, "Zn1": {"Vzz_1e21_V_per_m2": -3.54, "asymmetry": 0.0, "Vzz_axis": "along c (towards a neighbouring Si)", "isotope": "67Zn", "quadrupole_coupling_size_MHz": 10.5, "highest_NQR_line_MHz": 3.14}, "Zn2": {"Vzz_1e21_V_per_m2": 0.98, "asymmetry": 0.64, "Vzz_axis": "at 82° to its shortest bond (to Zn)", "isotope": "67Zn", "quadrupole_coupling_size_MHz": 2.88, "highest_NQR_line_MHz": 0.809}, "Zn3": {"Vzz_1e21_V_per_m2": -2.2, "asymmetry": 0.92, "Vzz_axis": "at 34° to its shortest bond (to Zn)", "isotope": "67Zn", "quadrupole_coupling_size_MHz": 6.5, "highest_NQR_line_MHz": 1.74}, "Zn4": {"Vzz_1e21_V_per_m2": 1.28, "asymmetry": 0.43, "Vzz_axis": "at 67° to its shortest bond (to Zn)", "isotope": "67Zn", "quadrupole_coupling_size_MHz": 3.78, "highest_NQR_line_MHz": 1.1}, "Zn5": {"Vzz_1e21_V_per_m2": 3.89, "asymmetry": 0.52, "Vzz_axis": "at right angles to c", "isotope": "67Zn", "quadrupole_coupling_size_MHz": 11.5, "highest_NQR_line_MHz": 3.28}, "Si": {"Vzz_1e21_V_per_m2": -5.08, "asymmetry": 0.0}}}, "structure": {"cell": {"a": 8.922, "c": 12.81}, "sites": [["Y", "3a", 0, 0, 0], ["Y", "3a", 0, 0, 0.3337], ["Zn", "3a", 0, 0, 0.5753], ["Zn", "9b", 0.1626, 0.8374, 0.1568], ["Zn", "9b", 0.1633, 0.8367, 0.5007], ["Zn", "9b", 0.172, 0.828, 0.845], ["Zn", "18c", 0.0293, 0.3623, 0.334], ["Si", "3a", 0, 0, 0.7695]], "relaxed_in": "r²SCAN", "starting_structure": "a calculated one from the Alexandria database"}, "ground_state": {"method": "r²SCAN", "program": "dft", "energy_above_hull_meV_per_atom": 33, "magnetic_order": "none"}, "notes_on_the_results": {"notes": ["At Zn2, a coarser mesh of k-points changes the gradient by 5%.", "At Y1, Y2 and Si, a coarser mesh of k-points may change the gradient by up to a quarter, or by 0.04 × 10²¹ V/m² where it is small.", "Where the asymmetry is near 1, Vzz's sign and axis say little."]}, "run_times": {"this_property": ["r²SCAN single point with electric field gradients, 2 runs (19 atoms): 24 s (400 k-points) and 37 s (686 k-points) on 16 vCPUs (AMD EPYC)."]}}